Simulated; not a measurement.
{"material": "Fm-3m NdS(100) on Pm-3m NiAl(110)", "family": "joints between two conductors", "design": {"substrate": "NiAl", "film": "NdS", "fit": 1}, "method": "One abrupt interface between two stoichiometric slabs in vacuum, at 0 K, with the film strained to the substrate. Indices are on the axes of each space group's standard setting. Each crystal was relaxed beforehand in r²SCAN+rVV10 in VASP. The learned potential PET-MAD ranked its faces and endings, and with D3 chose the arrangement, and but for magnetic metals and some other magnets set the film's thinning and inner displacements and each slab's far face, which DFT holds as they are. r²SCAN+rVV10 in our DFT code (PAW, 480 eV, dipole correction) relaxed up to 6 Å on each side of the interface, and the same atoms of each slab alone, for up to three pairs of endings. The values are those of the pair with the highest work of separation less the cost of its two cuts, which is the potential's less what the bare slabs gain in DFT.", "check_against_measurements": {"summary": "The works were compared with published values for 30 pairs. The 6 pairs of solid elements, whose values rest on estimated surface energies, were 0.27 J/m² off (root mean square), but the 24 of a metal on a carbide, nitride or boride, mostly measured as liquid drops and then raised by 28% (the median by which the solid metals' calculated surface energies exceed their liquids' measured surface tensions), were 1.3 J/m² too high on average, and their differences hardly beat predicting none (1.15 against 1.26 J/m²). The work functions of 41 faces, nearly all of elements, were 0.31 eV off, and 0.11 eV too low on average. Works between other compounds, and the distance, are unchecked. About a fifth of the library was added after this comparison: most of its magnets, ordered alloys and semimetals, every crystal of over 24 atoms, and those with Pr, Nd or a noble gas.", "properties": {"work of separation": {"bar": "missed, with an error in a change of 1.18 J/m², against a bar of 0.45 and 1.44 for predicting no change", "least_change_taken_as_resolved": "1.45 J/m²"}, "contact potential": {"bar": "missed, with an error in a change of 0.41 eV, against a bar of 0.30 and 0.82 for predicting no change", "least_change_taken_as_resolved": "0.45 eV"}}}, "warnings": ["The 4f electrons of Nd are held in the core, as for a trivalent atom, by pslibrary's PAW files with an added f projector that was set by agreement with VASP.", "Nothing tests how far the two crystals would react in time, or whether this interface could be grown. Other faces, endings or oxygen contents can give very different values."], "substrate": {"formula": "NiAl", "space_group": "Pm-3m", "lattice_lengths_A": [2.857, 2.857, 2.857], "face": "(110)", "cells_in_the_ending": 1, "outer_planes_before_relaxing": "NiAl, NiAl at 2.0 Å", "on_the_relaxed_bare_face": "each element's outermost atom lies at a depth of 0.0 Å for Al and 0.2 Å for Ni", "bare_work_function_eV": 4.91}, "film": {"formula": "NdS", "space_group": "Fm-3m", "lattice_lengths_A": [5.735, 5.735, 5.735], "face": "(100)", "cells_in_the_ending": 1, "outer_planes_before_relaxing": "NdS, NdS at 2.9 Å", "on_the_relaxed_bare_face": "each element's outermost atom lies at a depth of 0.0 Å for S and 0.4 Å for Nd", "note": "The lattice lengths are the unstrained crystal's, and the bare levels the strained film's.", "bare_work_function_eV": 2.44}, "fit": "5 cells of NdS(100) on 7 of NiAl(110), with [011] along [1-10], in 80.8 Å² and 134 atoms; the film is strained by −0.4% and −1.4% in the plane and +0.4% along its normal", "values": {"work_of_separation_J_per_m2": 1.75, "shortest_distance_across_A": 2.76, "contact_potential_eV": -2.47}, "standard_errors": {}, "definitions": {"work_of_separation_J_per_m2": "The energy to part the interface into two relaxed slabs, with the film still strained.", "shortest_distance_across_A": "The shortest distance between an atom of the substrate and one of the film.", "contact_potential_eV": "The film's work function less the substrate's, on the bare faces that join."}, "search": ["the learned potential PET-MAD, with D3's dispersion, relaxed 32 placings, and has a work of separation of 1.90 J/m² for this one", "NiAl ends, before relaxing and in one cell of its face, in NiAl, NiAl at 2.0 Å", "NdS ends, before relaxing and in one cell of its face, in NdS, NdS at 2.9 Å", "the potential has no spin, and was given La in place of Nd"], "other_endings": [], "bonding": "shortest distance across 2.76 Å (Nd–Ni, the film's atom first); contacts within 1.17 times their covalent radii and 0.7 Å of both atoms' shortest: Nd–Ni 8.7 per nm² at 2.76–3.25 Å, Nd–Al 9.9 per nm² at 3.38–3.47 Å", "structure": {"cell_A": [[0.0, 4.041, 0.0], [-20.001, 0.0, 0.0], [0.0, 0.0, 38.4]], "symbols": "Ni Al Ni Al Ni Al Ni Al Ni Al Ni Al Ni Al Ni Al Ni Al Ni Al Ni Al Ni Al Ni Al Ni Al Ni Al Ni Al Ni Al Ni Al Ni Al Ni Al Ni Al Ni Al Ni Al Ni Al Ni Al Ni Al Ni Al Ni Al Ni Al Ni Al Ni Al Ni Al Ni Al Ni Al Ni Al Ni Al Ni Al Ni Al Ni Al Ni Al Ni Al Ni Al Nd S Nd S Nd S Nd S Nd S Nd S Nd S Nd S Nd S Nd S Nd S Nd S Nd S Nd S Nd S Nd S Nd S Nd S Nd S Nd S Nd S Nd S Nd S Nd S Nd S", "substrate_atoms": 84, "positions_from_the_learned_potential_A": [[-17.14, 2.02, 6.66], [-15.72, 0.0, 6.52], [-17.14, 4.04, 8.64], [-15.72, 2.02, 8.58], [-17.14, 2.02, 10.6], [-15.72, 4.04, 10.61], [-17.14, 0.0, 12.62], [-15.72, 2.02, 12.62], [-17.16, 2.02, 14.62], [-15.71, 0.0, 14.64], [-17.16, 0.0, 16.61], [-15.72, 2.02, 16.67], [-14.29, 2.02, 6.66], [-12.86, 0.0, 6.52], [-14.29, 4.04, 8.64], [-12.86, 2.02, 8.58], [-14.29, 2.02, 10.6], [-12.86, 4.04, 10.61], [-14.29, 4.04, 12.63], [-12.86, 2.02, 12.62], [-14.29, 2.02, 14.62], [-12.86, 0.0, 14.65], [-14.28, 0.0, 16.64], [-12.86, 2.02, 16.65], [-11.43, 2.02, 6.66], [-10.0, 0.0, 6.52], [-11.43, 4.04, 8.64], [-10.0, 2.02, 8.58], [-11.43, 2.02, 10.6], [-10.0, 4.04, 10.61], [-11.43, 0.0, 12.62], [-10.0, 2.02, 12.62], [-11.41, 2.02, 14.62], [-10.0, 0.0, 14.64], [-11.43, 0.0, 16.63], [-10.01, 2.02, 16.72], [-8.57, 2.02, 6.66], [-7.14, 0.0, 6.52], [-8.57, 4.04, 8.64], [-7.14, 2.02, 8.58], [-8.57, 2.02, 10.6], [-7.14, 4.04, 10.61], [-8.57, 0.0, 12.62], [-7.14, 2.02, 12.62], [-8.57, 2.02, 14.63], [-7.14, 0.0, 14.64], [-8.57, 4.04, 16.61], [-7.14, 2.02, 16.73], [-5.71, 2.02, 6.66], [-4.29, 0.0, 6.52], [-5.72, 4.04, 8.64], [-4.29, 2.02, 8.58], [-5.71, 2.02, 10.6], [-4.29, 4.04, 10.61], [-5.71, 0.0, 12.63], [-4.29, 2.02, 12.62], [-5.73, 2.02, 14.62], [-4.28, 0.0, 14.65], [-5.71, 4.04, 16.63], [-4.28, 2.02, 16.65], [-2.86, 2.02, 6.66], [-1.43, 0.0, 6.52], [-2.86, 4.04, 8.64], [-1.43, 2.02, 8.58], [-2.86, 2.02, 10.6], [-1.43, 4.04, 10.61], [-2.86, 0.0, 12.63], [-1.42, 2.02, 12.62], [-2.85, 2.02, 14.61], [-1.43, 0.0, 14.64], [-2.86, 0.0, 16.65], [-1.43, 2.02, 16.66], [-20.0, 2.02, 6.66], [-18.57, 0.0, 6.52], [-0.0, 4.04, 8.64], [-18.57, 2.02, 8.58], [-20.0, 2.02, 10.6], [-18.57, 4.04, 10.61], [-0.0, 4.04, 12.62], [-18.57, 2.02, 12.61], [-19.98, 2.02, 14.62], [-18.57, 0.0, 14.63], [-19.99, 0.0, 16.61], [-18.57, 2.02, 16.77], [-12.59, 0.0, 31.61], [-10.59, 2.02, 31.88], [-10.59, 2.02, 28.79], [-12.59, 0.0, 28.78], [-12.59, 4.04, 25.83], [-10.59, 2.02, 25.83], [-10.59, 2.02, 22.88], [-8.59, 4.04, 22.79], [-12.59, 0.0, 19.37], [-10.58, 2.02, 20.03], [-8.59, 0.0, 31.61], [-6.58, 2.02, 31.88], [-6.59, 2.02, 28.79], [-8.59, 0.0, 28.78], [-8.59, 4.04, 25.83], [-6.59, 2.02, 25.83], [-6.59, 2.02, 22.88], [-4.59, 4.04, 22.78], [-8.59, 0.0, 19.37], [-6.6, 2.02, 20.03], [-4.59, 0.0, 31.61], [-2.58, 2.02, 31.88], [-2.59, 2.02, 28.79], [-4.59, 0.0, 28.78], [-4.59, 4.04, 25.83], [-2.59, 2.02, 25.83], [-2.59, 2.02, 22.88], [-0.59, 4.04, 22.78], [-4.59, 0.0, 19.36], [-2.59, 2.02, 20.04], [-0.59, 0.0, 31.61], [-18.59, 2.02, 31.88], [-18.59, 2.02, 28.79], [-0.59, 0.0, 28.78], [-0.59, 4.04, 25.83], [-18.59, 2.02, 25.83], [-18.59, 2.02, 22.88], [-16.59, 4.04, 22.78], [-0.61, 0.0, 19.36], [-18.59, 2.02, 20.03], [-16.59, 0.0, 31.61], [-14.59, 2.02, 31.88], [-14.59, 2.02, 28.79], [-16.59, 0.0, 28.78], [-16.59, 4.04, 25.83], [-14.59, 2.02, 25.83], [-14.59, 2.02, 22.87], [-12.59, 4.04, 22.78], [-16.58, 0.0, 19.36], [-14.59, 2.02, 20.04]], "relaxed_positions_A": [[-17.14, 2.02, 6.66], [-15.72, 0.0, 6.52], [-17.14, 4.04, 8.64], [-15.72, 2.02, 8.58], [-17.14, 2.02, 10.6], [-15.72, 4.04, 10.61], [-17.15, 0.0, 12.63], [-15.72, 2.02, 12.64], [-17.16, 2.02, 14.68], [-15.72, 0.0, 14.66], [-17.15, 0.0, 16.64], [-15.71, 2.02, 16.71], [-14.29, 2.02, 6.66], [-12.86, 0.0, 6.52], [-14.29, 4.04, 8.64], [-12.86, 2.02, 8.58], [-14.29, 2.02, 10.6], [-12.86, 4.04, 10.61], [-14.29, 4.04, 12.65], [-12.85, 2.02, 12.64], [-14.3, 2.02, 14.66], [-12.85, 0.0, 14.66], [-14.28, 0.0, 16.62], [-12.86, 2.02, 16.68], [-11.43, 2.02, 6.66], [-10.0, 0.0, 6.52], [-11.43, 4.04, 8.64], [-10.0, 2.02, 8.58], [-11.43, 2.02, 10.6], [-10.0, 4.04, 10.61], [-11.42, 0.0, 12.64], [-9.99, 2.02, 12.64], [-11.41, 2.02, 14.67], [-9.99, 0.0, 14.66], [-11.44, 0.0, 16.63], [-10.01, 2.02, 16.77], [-8.57, 2.02, 6.66], [-7.14, 0.0, 6.52], [-8.57, 4.04, 8.64], [-7.14, 2.02, 8.58], [-8.57, 2.02, 10.6], [-7.14, 4.04, 10.61], [-8.57, 0.0, 12.63], [-7.15, 2.02, 12.64], [-8.57, 2.02, 14.68], [-7.15, 0.0, 14.66], [-8.57, 4.04, 16.64], [-7.13, 2.02, 16.78], [-5.71, 2.02, 6.66], [-4.29, 0.0, 6.52], [-5.72, 4.04, 8.64], [-4.29, 2.02, 8.58], [-5.71, 2.02, 10.6], [-4.29, 4.04, 10.61], [-5.72, 0.0, 12.64], [-4.29, 2.02, 12.64], [-5.74, 2.02, 14.67], [-4.29, 0.0, 14.66], [-5.71, 4.04, 16.63], [-4.28, 2.02, 16.68], [-2.86, 2.02, 6.66], [-1.43, 0.0, 6.52], [-2.86, 4.04, 8.64], [-1.43, 2.02, 8.58], [-2.86, 2.02, 10.6], [-1.43, 4.04, 10.61], [-2.85, 0.0, 12.65], [-1.42, 2.02, 12.64], [-2.85, 2.02, 14.66], [-1.42, 0.0, 14.66], [-2.86, 0.0, 16.62], [-1.44, 2.02, 16.71], [-20.0, 2.02, 6.66], [-18.57, 0.0, 6.52], [-0.0, 4.04, 8.64], [-18.57, 2.02, 8.58], [-20.0, 2.02, 10.6], [-18.57, 4.04, 10.61], [0.0, 4.04, 12.63], [-18.57, 2.02, 12.64], [-19.98, 2.02, 14.68], [-18.57, 0.0, 14.66], [-20.0, 0.0, 16.64], [-18.57, 2.02, 16.82], [-12.59, 0.01, 31.38], [-10.59, 2.03, 31.64], [-10.59, 2.03, 28.56], [-12.59, 0.01, 28.54], [-12.59, 4.04, 25.59], [-10.59, 2.02, 25.59], [-10.59, 2.02, 22.76], [-8.59, 4.04, 22.64], [-12.59, 0.0, 19.38], [-10.57, 2.02, 19.94], [-8.59, 0.01, 31.38], [-6.59, 2.03, 31.64], [-6.59, 2.03, 28.56], [-8.59, 0.01, 28.54], [-8.59, 4.04, 25.59], [-6.59, 2.02, 25.59], [-6.59, 2.02, 22.76], [-4.59, 4.04, 22.62], [-8.59, 0.0, 19.4], [-6.61, 2.02, 19.94], [-4.59, 0.01, 31.38], [-2.59, 2.03, 31.64], [-2.59, 2.03, 28.56], [-4.59, 0.01, 28.54], [-4.59, 4.04, 25.59], [-2.59, 2.02, 25.59], [-2.59, 2.02, 22.75], [-0.59, 4.04, 22.63], [-4.59, 0.0, 19.38], [-2.58, 2.02, 19.92], [-0.59, 0.01, 31.38], [-18.59, 2.03, 31.64], [-18.59, 2.03, 28.56], [-0.59, 0.01, 28.54], [-0.59, 4.04, 25.59], [-18.59, 2.02, 25.59], [-18.59, 2.02, 22.77], [-16.59, 4.04, 22.63], [-0.59, 0.0, 19.39], [-18.59, 2.02, 19.94], [-16.59, 0.01, 31.38], [-14.59, 2.03, 31.64], [-14.59, 2.03, 28.56], [-16.59, 0.01, 28.54], [-16.59, 4.04, 25.59], [-14.59, 2.02, 25.59], [-14.59, 2.02, 22.75], [-12.59, 4.04, 22.62], [-16.59, 0.0, 19.39], [-14.6, 2.02, 19.92]], "largest_force_eV_per_A": 0.065}, "run_times": ["structure search with the learned potential PET-MAD and D3 (134 atoms): 134 s on 16 vCPUs (AMD EPYC).", "r²SCAN+rVV10 relaxation of a slab in our DFT code, 3 runs (50 to 134 atoms): 59 to 462 s each on 16 vCPUs (AMD EPYC).", "r²SCAN+rVV10 single point of a slab in our DFT code, 3 runs (50 to 134 atoms): 19 to 289 s each on 16 vCPUs (AMD EPYC, Intel Xeon)."]}